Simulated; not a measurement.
{"formula": "Pr2HfS5", "space_group": "Pnma", "property": "Bader charges", "method": {"name": "r²SCAN, with Bader's analysis of the density", "program": "our DFT code", "known_error": "In our tests on ten compounds of lanthanides with 4f in the core, our DFT code's charge on the lanthanide was 0.03 to 0.08 e higher than VASP's, and no other element's differed by more."}, "notes": ["Sites are numbered by element in the order of the structure's list, and are given only where an element's atoms differ by 0.05 e or more.", "A Bader charge is not an oxidation state: in a salt it's usually smaller, and in an alloy it also counts how the atoms share the space.", "Our own script averages the atoms' charges, and gives any maximum of the density on a bond between two like atoms of a non-metal or metalloid to those atoms.", "The values leave out spin–orbit coupling.", "The remaining notes are on the crystal's structure and ground state.", "Pr is calculated as trivalent, with its 4f electrons held in the core, so their moment and levels are left out. Its PAW file is pslibrary's, regenerated with an added f projector that was set by agreement with VASP.", "The gap in r²SCAN is typically 20 to 30% too narrow, by our tests.", "The ground state's values with spin–orbit coupling are our DFT code's without it, plus the changes that VASP finds in r²SCAN, since our DFT code can't add it with our PAW files that hold 4f electrons in the core."], "structure": {"cell": {"a": 11.625, "b": 8.07, "c": 7.413}, "sites": [["Pr", "8d", 0.1745, 0.0004, 0.0426], ["Hf", "4c", 0.4925, 0.25, 0.0719], ["S", "4c", 0.205, 0.25, 0.3293], ["S", "4c", 0.3148, 0.25, 0.8502], ["S", "4c", 0.4947, 0.25, 0.4401], ["S", "8d", 0.0807, 0.0342, 0.6681]], "relaxed_in": "r²SCAN", "starting_structure": "a calculated one from the Materials Project"}, "values": {"mean_charges_e": {"Pr": 1.97, "Hf": 2.26, "S": -1.24}, "charges_of_unlike_sites_e": {"S1": -1.28, "S2": -1.28, "S3": -1.24, "S4": -1.19}, "mean_basin_volumes_Å3": {"Pr": 18.8, "Hf": 12.4, "S": 24.8}}, "ground_state": {"method": "r²SCAN", "program": "our DFT code", "energy_above_hull_meV_per_atom": 0, "magnetic_order_without_4f_moments": "none"}, "run_times": {"this_property": ["Our DFT code, r²SCAN single point with Bader charges (32 atoms, 72 k-points): 34 s on 16 vCPUs (AMD EPYC)."]}}